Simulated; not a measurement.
{"film": "amorphous In–Ga–Zn oxide (In:Ga:Zn = 1:3:2)", "defect": "one H in an oxygen vacancy", "series": "Single H atoms in oxygen vacancies in amorphous In–Ga–Zn oxide (In:Ga:Zn = 1:3:2), from site to site", "method": "Plane-wave PAW DFT in our DFT code, at the one k-point (¼, ¼, ¼) and at the film's own fixed lattice. r²SCAN found the structures, with the middle of a smooth cutoff at 330 eV in the searches and then at 540 eV. HSE06, DD-PBE0 and HISS are single points at those structures, at 510 eV. DD-PBE0 has 1/ε∞ = 0.294 of exact exchange, by the film's calculated ε∞, and HISS is a double range-separated hybrid. An even number of electrons was relaxed without spin, and then tested for a lower magnetic state in r²SCAN, but in the hybrids only at saddles with a narrow gap. \"HSE06, relaxed\" is no single point, but has each structure converged again in HSE06. At each charge DFT relaxed starting structures about the site, and for a full shell that stayed there a learned potential proposed more. The lowest form at the site was taken, which needn't be the lowest in the cell. Where hops were searched, it then settled, step by step, into any lower minimum that it reaches with its electrons kept, either over less than 0.2 eV or, if that minimum is no hop away, by a way no higher than its lowest hop. Values are for the settled form unless they say otherwise. Only forms with the H on metal were searched, and a hydroxyl beside trapped electrons may lie lower. Further electrons count as the defect's if a metal within 4.2 Å of the H has a good share of them, so their trap may be a new bond beside it. Some starts at −1 moved metals or an O by 1 to 3 Å to make room for one, and how fast such a form arises is unknown. The learned potential followed up only the first round of those starts, and only where that gave a new or lower form. A formation energy has the Fermi level at the conduction edge, counts O from ½O₂ and H from ½H₂ at rest, and has Kumagai and Oba's correction for a charge's images. A level (q/q′) is the Fermi level at which those charges tie. Levels are counted from the same method's conduction edge in the perfect cell, with its atoms at rest, so a negative one is in the gap and a positive one in the band. That edge is at Γ, from a 2×2×2 mesh. Electrons that spread over more than a quarter of the atoms are the band's, and give no value. Atoms' shares and charges, lengths and harmonic wavenumbers are r²SCAN's. A free energy adds the ideal gas and three modes for each atom that comes or goes, and no other change in the film's vibrations or edges. To see whether the glass itself had relaxed, each full shell's form was undone, with any missing O put back in the best of up to 25 holes. A form one hop away wasn't, and may include such a gain. It's the end of one of the lowest few hops, and others may end lower. In, Ga and Zn count as bonded to O within 2.65, 2.35 and 2.5 Å, and to H within 2.45, 2.2 and 2.25. A bond to O is broken or made if it passes that by 0.15 Å on both sides. Coordinates are in Å from the O, the vacant site, the H or the middle of two H.", "film's_making": "The film is modelled by 8 cubic, periodic and stoichiometric cells of 168 atoms, with no surface and no hydrogen of their own. A learned potential cooled each from a melt, at 10 K/ps from 1,900 to 700 K, at no pressure. r²SCAN relaxed the cells to zero pressure, though a cube keeps a shear stress of about 1 GPa, and aged them: it put a vacancy (neutral, and +2) or a proton at each O, or a hydride beside each metal atom, relaxed, undid that and relaxed again, and kept any form that was over 0.04 eV lower with no O–O or metal–metal bond. A wider search can still find lower ones. A sputtered or ALD film isn't made so, and its structure may differ.", "known_errors": "At 34 sites r²SCAN's search was repeated with twice the effort and another seed. Of their 60 forms, 49 kept their energy within 0.05 eV. Seven came out lower, by up to 0.4 eV (about 30% of r²SCAN's gap), and four higher, by up to 0.75. Forms in five compositions were relaxed again in cells eight times as large, in r²SCAN at the lower cutoff and with no new search. Some bare vacancies then gave their electrons to the band, and fell by 0.4 to 1.5 eV (30% of r²SCAN's gap or more), so the small cell can hold forms that a film wouldn't. They were all three neutral ones whose filled level lay within 0.3 eV of the conduction edge, three of 13 from there to 0.7, and seven of nine at +1 within 0.6, but none of 13 deeper forms. With electrons kept at the defect, 39 levels moved by 0.05 eV (root mean square; 4% of that gap), and 81 formation energies by 0.06, but 20 others, in which more than five atoms move over 0.5 Å, by 0.18 (15%). At the same structures, 16 r²SCAN levels differed in VASP by 0.04 eV, and 40 formation energies by 0.07 (root mean squares; 3 and 5% of the gap). From each method's conduction edge, 29 levels lay on average 0.57 eV higher in r²SCAN than in the RPA with G₀W₀'s edge, and 0.40 higher in HSE06 (19 and 14% of G₀W₀'s gap). DD-PBE0's and HISS's differed from the RPA's by 2 and 5% of it (root mean squares), though their gaps are 17% wider. Those tests were made before starts that rearrange the film were added at −1. With about twice the starts, that form's energy then stayed within 0.05 eV at 11 of 16 sites, fell at two, by up to 0.7 eV (about half of r²SCAN's gap), and rose at three, by up to 0.5. In cells eight times as large, 20 forms with two electrons trapped beside one H were relaxed again too. Five of the nine whose filled level lay over r²SCAN's conduction edge or within 0.3 eV of it gave them to the band, but none of 11 deeper ones. With their electrons kept, their levels moved by 0.05 eV (root mean square; 3% of r²SCAN's gap). ", "lab_check": "We found no measured thermodynamic level or formation energy of this defect in an amorphous film, so those and their trends with composition are unchecked. In crystalline ZnO, r²SCAN makes H on an O site a shallow donor, as is observed. Five of hydrogen's harmonic wavenumbers in crystalline ZnO and In₂O₃ were 5.3% from measured ones in r²SCAN (root mean square, with the stretches' anharmonicity taken out), which just misses our bar of 5%. This defect's two were 8% low and 5% high. HSE06's gap of amorphous InGaZnO₄ is 21% under measured ones, and DD-PBE0's and HISS's are 8 to 9% over.", "cell": {"atoms": "In12 Ga36 Zn24 O96", "side_Å": 12.92, "film's_density_g/cm³": 5.48}, "site": "cell 4, site 126 (InGaZn2), an O that was chosen at random, apart from its cell's others", "that_O_in_the_perfect_film": {"its_metals_(and_how_many_O_each_has)": "Ga at 1.86 Å (4 O), Zn at 2.00 Å (4 O), Zn at 2.13 Å (4 O), In at 2.27 Å (5 O)", "Bader_charge_e": -1.3, "electron's_potential_energy_over_the_mean_at_O_eV": -0.35, "atoms_within_3.5_Å_xyz": "O 0.00 0.00 0.00; Ga -0.48 -0.62 -1.69; Zn 1.69 -0.60 0.88; Zn -1.51 -0.65 1.36; In 0.44 2.23 -0.01; O 0.12 1.90 2.03; O -0.68 0.87 -2.71; O -1.29 -2.48 0.97; O 0.58 -2.05 -2.09; O -1.45 2.54 -0.73; O 2.15 1.97 -1.17; O -2.15 -1.37 -1.99; O 1.35 -1.75 2.39; O -2.60 0.94 1.81; O 2.84 1.00 1.49; O 2.90 -1.70 -0.16"}, "cell's_gap_eV": {"r²SCAN": 1.77, "HSE06": 2.94, "DD-PBE0": 4.08, "HISS": 3.84, "HSE06, relaxed": 2.99}, "calculated_static_permittivity_in_the_correction": 11.3, "charges": [{"charge": "+1", "starting_structures": "28", "hydrogen_is": "H on metal", "hydrogen": [{"nearest_O_Å": 2.458, "its_metals": "Zn at 1.67 Å (3 O), Ga at 2.01 Å (4 O), In at 2.12 Å (4 O)", "Bader_charge_e": -0.47}], "from_the_chosen_site_Å": 0.86, "film's_change": {"furthest_move": "O by 1.32 Å", "move_over_0.5_Å": "1 O", "bonds_broken": "1 Ga–O and 1 Zn–O", "bonds_made": "1 Ga–O"}, "atoms_within_3.5_Å_xyz": "H 0.00 0.00 0.00; Zn 0.88 -0.79 1.19; Ga -1.31 -0.99 -1.16; In -0.21 2.09 0.30; O -1.60 -1.78 0.56; O 1.52 1.91 -0.83; O -1.40 0.58 -2.16; O -0.57 1.44 2.27; O -0.14 -2.27 -1.79; O 2.10 -2.00 0.28; O 2.18 0.77 1.86; O -2.16 2.27 -0.27; Ga 1.65 -2.33 -1.51; O 0.61 -1.92 2.74; Zn -2.67 -1.02 1.92; Ga 2.85 1.89 0.42", "H's_wavenumbers_cm⁻¹": [1351, 1019, 699], "formation_energy_eV": {"r²SCAN": 3.34, "HSE06": 3.36, "DD-PBE0": 3.86, "HISS": 3.92, "HSE06, relaxed": 3.39}, "of_which_the_images'_correction_in_r²SCAN_eV": 0.1, "to_add_for_a_free_energy_eV": {"for its O, against 0.2 bar of O₂": {"100 °C": -0.39}, "for its H, against 0.05 bar of H₂": {"100 °C": 0.31, "250 °C": 0.43}, "note": "Those two gases can't be in equilibrium together. In H₂, water sets a far lower potential for O, which wasn't calculated."}}, {"charge": "0", "starting_structures": "12, of which 6 gave electrons to the conduction band", "hydrogen_is": "H on metal", "hydrogen": [{"nearest_O_Å": 2.508, "its_metals": "Zn at 1.64 Å (3 O), Ga at 1.80 Å (4 O)", "Bader_charge_e": -0.46}], "trapped_electrons": {"of_the_highest_filled_level": "Zn with 3 O has 26% (and gains 0.31 e), In with 4 O has 17% (and gains 0.30 e)", "closest_of_those_metals": "Zn–In at 2.77 Å, against 3.41 in the perfect film"}, "from_the_chosen_site_Å": 0.98, "film's_change": {"furthest_move": "O by 1.22 Å", "move_over_0.5_Å": "2 O and 1 Zn", "bonds_broken": "1 Ga–O and 2 Zn–O", "bonds_made": "1 Ga–O"}, "trapped_electrons'_Kohn–Sham_level_eV": {"r²SCAN": -0.29, "HSE06": -0.86, "DD-PBE0": -1.86, "HISS": -1.41, "HSE06, relaxed": -0.82}, "formation_energy_eV": {"r²SCAN": 4.23, "HSE06": 4.15, "DD-PBE0": 4.23, "HISS": 4.55, "HSE06, relaxed": 4.15}}, {"charge": "−1", "starting_structures": "65, of which 31 gave electrons to the conduction band, 3 went to another place or bonding and 1 trapped their charge elsewhere in the film", "hydrogen_is": "H on metal", "hydrogen": [{"nearest_O_Å": 2.517, "its_metals": "Zn at 1.63 Å (3 O), Ga at 1.77 Å (5 O)", "Bader_charge_e": -0.45}], "trapped_electrons": {"of_the_highest_filled_level": "Zn with 3 O has 23% (and gains 0.50 e), In with 4 O has 20% (and gains 0.60 e)", "closest_of_those_metals": "Zn–In at 2.52 Å, against 3.41 in the perfect film"}, "from_the_chosen_site_Å": 0.98, "film's_change": {"furthest_move": "O by 1.40 Å", "move_over_0.5_Å": "2 O, 1 In and 1 Zn", "bonds_broken": "1 Ga–O and 1 Zn–O", "bonds_made": "2 Ga–O"}, "atoms_within_3.5_Å_xyz": "H 0.00 0.00 0.00; Zn 0.80 -0.57 1.30; Ga -1.44 -0.64 -0.81; O 1.25 2.08 -0.67; O -2.37 1.08 -0.04; O -1.73 -1.78 0.85; O -0.36 -2.09 -1.56; In -0.62 2.65 0.22; O 2.02 -1.83 0.37; O -1.42 0.59 -2.32; O -0.70 1.71 2.24; Ga 1.43 -2.12 -1.38; O 2.08 0.96 2.00; O 0.53 -1.71 2.84; O 2.36 -0.79 -2.26; Ga 2.64 2.04 0.50", "H's_wavenumbers_cm⁻¹": [1604, 1051, 721], "trapped_electrons'_Kohn–Sham_level_eV": {"r²SCAN": -0.15, "HSE06": -0.72, "DD-PBE0": -1.69, "HISS": -1.19, "HSE06, relaxed": -0.79}, "formation_energy_eV": {"r²SCAN": 4.42, "HSE06": 4.1, "DD-PBE0": 3.74, "HISS": 4.26, "HSE06, relaxed": 4.07}, "of_which_the_images'_correction_in_r²SCAN_eV": 0.17, "to_add_for_a_free_energy_eV": {"for its O, against 0.2 bar of O₂": {"100 °C": -0.39}, "for its H, against 0.05 bar of H₂": {"100 °C": 0.33}, "note": "Those two gases can't be in equilibrium together. In H₂, water sets a far lower potential for O, which wasn't calculated."}}], "level_(+1/−1)_from_the_conduction_edge_eV": {"r²SCAN": 0.54, "HSE06": 0.37, "DD-PBE0": -0.06, "HISS": 0.17, "HSE06, relaxed": 0.34}, "stable_charge_at_the_conduction_edge,_before_any_hop": {"r²SCAN": "+1", "HSE06": "+1", "DD-PBE0": "−1", "HISS": "+1", "HSE06, relaxed": "+1"}, "those_methods_agree_on_it": false, "notes": ["At charge 0, in r²SCAN, the highest filled level lies over the conduction edge or within 0.6 eV of it, so in a larger cell the band may take its electrons.", "At charge −1, in r²SCAN, the highest filled level lies over the conduction edge or within 0.3 eV of it, so in a larger cell the band may take its electrons."], "note_on_the_runs": "A run of rough relaxations has up to four, with the time of all and the steps of the longest.", "run_times": ["rough r²SCAN relaxations of a search, in our DFT code, 13 runs (168 atoms): 91 to 505 s each on 8 vCPUs (AMD EPYC).", "relaxations with a learned potential, and not DFT, 2 runs (168 atoms): 6 to 8 s each on one shared H100.", "rough r²SCAN relaxations of a search, in our DFT code, 33 runs (168 atoms): 154 to 1,950 s each on 4 vCPUs (AMD EPYC, Intel Xeon).", "r²SCAN relaxation and single point, in our DFT code, 3 runs (168 atoms): 210 to 406 s each on 8 vCPUs (AMD EPYC, Intel Xeon).", "single points in HSE06, DD-PBE0, HISS, with the search for lower states, in our DFT code, 2 runs (168 atoms): 49 to 55 s each on one H200.", "HSE06 relaxation and single point, in our DFT code, 2 runs (168 atoms): 20 to 21 s each on one H200.", "r²SCAN force constants by finite differences, in our DFT code, 3 runs (168 atoms): 181 to 236 s each on 8 vCPUs (AMD EPYC).", "single points in HSE06, DD-PBE0, HISS, with the search for lower states, in our DFT code, 2 runs (168 atoms): 43 to 130 s each on one H100.", "HSE06 relaxation and single point, in our DFT code, 2 runs (168 atoms): 40 to 69 s each on one H100.", "the molecule O₂ in each method, in our DFT code (2 atoms): 68 s on one H200.", "the molecule H₂ in each method, in our DFT code (2 atoms): 68 s on one H200.", "rough r²SCAN relaxations of a search, in our DFT code (168 atoms): 7 s on one H200.", "r²SCAN relaxation and single point, in our DFT code (168 atoms): 17 s on one H200.", "single points in r²SCAN, HSE06, DD-PBE0, HISS, with the search for lower states, in our DFT code (168 atoms): 129 s on one H200.", "single points in HSE06, with the search for lower states, in our DFT code (168 atoms): 38 s on one H200."]}